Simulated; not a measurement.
{"step": "SiH2N(CH3)2* → SiHN(CH3)2* + H*", "face": "tetragonal WSi₂(112)", "about": "Part of a network of reactions for the thermal atomic layer deposition of WSi2 on itself. The slab was cut from the crystal at rev-vdW-DF2's lattice (a = 3.226, c = 7.858 Å), and is 8.4 Å thick, with its lowest 57% of atoms held and Si outermost. In rev-vdW-DF2 it had the lowest surface energy of 19 endings of 9 low-index faces that aren't polar, each in its smallest cell, at chemical potentials midway between those of the film's equilibria with its two neighbouring solids. In rev-vdW-DF2's tests of this slab with Cl, CO and an adatom, a finer k-mesh than the energies' moved an energy of adsorption by up to 0.005 eV (0.3%), a wider cell (where the site was the same) by 0.04 eV (2.4%), and more held layers by 0.09 eV (5.5%), where the percentages are of those energies' mean size. Its outer atoms shift off their symmetric places, in patterns that lie within 0.02 eV a cell of one another. The film is taken to be this form of the crystal, though it may grow in another, or be amorphous.", "method": "Plane-wave PAW DFT in our DFT code. rev-vdW-DF2 made the structures and vibrations, from starts that learned potentials proposed, and r²SCAN+rVV10, optB88-vdW and RPBE are single points on those structures. optB88-vdW is close kin to rev-vdW-DF2, so their agreement shows little, and RPBE has no dispersion, so it binds large fragments too weakly. A star marks what is adsorbed. Each fragment is alone in its cell on a clean face, where a film that grows is crowded and rough. Energies are electronic, with no zero-point energy unless they say so. The slab is W24Si60, with its lowest 48 atoms held, in a cell of 1.24 nm² by 25 Å, with a dipole correction. Its k-mesh is 2×2 shifted for structures and 3×3 for energies, which are extrapolated from a Gaussian smearing of 0.2 eV. Each energy had a search for lower electronic states. rev-vdW-DF2's also tested for a magnet, and the other methods have spin only where it found one. Wavenumbers are with the slab held still, so by the reduced mass the stretch of a bond to one of its atoms is too low, by up to about half where that atom is much the lighter. Reactants and products are each at their lowest found, and apart, from runs that aren't among those timed here. Atoms count as bonded within 1.22 times the sum of their covalent radii plus 0.1 Å, and hollows of different stacking aren't told apart.", "search": "The learned potential PET-MAD began 18 scans and 40 guesses with the bonds half made, and refined the lowest, which it also tried at 24 other places. Another learned potential climbed from 32 copies of the lowest tops. DFT tried 3 of the lowest paths, and a lower one may exist. Moves between sites and conformers are taken to be faster than the step. One calculator jumped between all these structures, which is the likely cause of any warning on its trajectory's energy.", "known_errors": ["Against 15 barriers of small molecules on Ru, Rh, Ir and NiAl, derived from measurements (three are those of functionals that match molecular beams, one of them RPBE), the mean absolute error was 0.41 eV (46% of the mean size) in rev-vdW-DF2, 0.50 (55%) in r²SCAN+rVV10, 0.35 (39%) in optB88-vdW and 0.16 (18%) in RPBE. On average rev-vdW-DF2 put the 7 from the gas 0.56 eV (77%) too low, the 5 splittings on the surface 0.29 eV (31%) too low and the 3 recombinations 0.28 eV (22%) too high. In rev-vdW-DF2, 29 differences between them of over 0.2 eV (0.87 on average) were 58% off, and 86% had the right sign. So rev-vdW-DF2 missed our pass mark (0.2 eV and 25%, with differences under 50% off and 85% right in sign). RPBE met it. Trends between faces are barely tested. No measured case had a halogen, a precursor or a large ligand, or was on Mo or a silicide.", "A random 162 steps were searched again on PET-MAD alone, about three times as hard and from another seed. In rev-vdW-DF2 its top was over 0.1 eV lower (about 14% of a typical barrier) in 24, and that much higher in 11. Only 10 of the lower ones were converged saddles that lead to the products, and those were at most 0.5 eV lower.", "As a test of the program alone, VASP made r²SCAN+rVV10 single points on the same structures for 1099 steps of smaller fragments without spin. Its barriers differed from our DFT code's by a mean 0.004 eV (0.6% of their mean size), and by at most 0.03."], "outcome": "The top is a saddle that was converged on DFT's forces, with a negative curvature along its mode. DFT relaxations from its two sides gave the structures before and after it. Those could stop at 0.05 eV/Å, so either may be a shelf and no true minimum.", "top_above_the_reactants_eV": {"rev-vdW-DF2": 0.53, "r²SCAN+rVV10": 0.51, "optB88-vdW": 0.59, "RPBE": 0.53, "range": "0.08 eV, 15% of their mean size (0.08 eV without RPBE)"}, "reaction_energy_eV": {"rev-vdW-DF2": -0.09, "r²SCAN+rVV10": -0.24, "optB88-vdW": 0.0, "RPBE": -0.12, "range": "0.24 eV, 213% of their mean size (0.24 eV without RPBE)", "signs": "too near zero to tell"}, "rates": {"about": "By transition-state theory, at kT/h over the highest in free energy of the top and the two sides, with no tunnelling, diffusion or count of equivalent paths. Where two fragments meet, a constant is per site, and is to be multiplied by both coverages. The adsorbate's atoms vibrate harmonically on a rigid slab, with imaginary modes and those under 50 cm⁻¹ raised to that, which understates the entropy of what is loosely bound.", "°C": [200, 300, 400], "forward": {"rev-vdW-DF2_zero_point_change_to_the_top_eV": -0.09, "rev-vdW-DF2_prefactor_over_the_top_at_300_°C_per_s": "8.2e+12", "log10_rate_constant_per_s": {"rev-vdW-DF2": [8.1, 9.0, 9.6], "r²SCAN+rVV10": [8.4, 9.2, 9.8], "optB88-vdW": [7.5, 8.5, 9.2], "RPBE": [8.1, 9.0, 9.6], "range": [0.9, 0.7, 0.6], "range_without_RPBE": [0.9, 0.7, 0.6]}}, "backward": {"rev-vdW-DF2_zero_point_change_to_the_top_eV": -0.05, "rev-vdW-DF2_prefactor_over_the_top_at_300_°C_per_s": "9.6e+12", "log10_rate_constant_per_s": {"rev-vdW-DF2": [6.9, 8.0, 8.7], "r²SCAN+rVV10": [5.5, 6.8, 7.8], "optB88-vdW": [7.3, 8.3, 9.0], "RPBE": [6.6, 7.8, 8.6], "range": [1.8, 1.5, 1.2], "range_without_RPBE": [1.8, 1.5, 1.2]}}}, "in_rev-vdW-DF2": {"apart": {"SiH2N(CH3)2*": "N to 1 Si; Si to 2 Si and 1 W", "SiHN(CH3)2*": "N to 1 Si; Si to 4 Si and 1 W", "H*": "H to 1 Si"}, "along_the_path": {"before": {"eV_against_the_top_on_the_structures_mesh": -0.53, "parting_Si10–H11_Å": 1.51, "bonded": "N to 1 Si; Si to 2 Si and 1 W"}, "top": {"eV_against_the_top_on_the_structures_mesh": 0.0, "parting_Si10–H11_Å": 2.06, "bonded": "N to 1 Si; Si to 3 Si and 1 W; H to 1 Si"}, "after": {"eV_against_the_top_on_the_structures_mesh": -0.16, "parting_Si10–H11_Å": 2.8, "bonded": "N to 1 Si; Si to 3 Si and 1 W; H to 1 Si"}}, "at_the_top": {"bonds_to_the_slab_Å": {"N5–Si(s)": [1.94], "Si10–W(s)": [2.4], "Si10–Si(s)": [2.67, 2.75, 2.82], "H11–Si(s)": [1.61]}, "own_bonds_Å": {"C1–N5": 1.49, "N5–C6": 1.48, "N5–Si10": 1.96, "Si10–H12": 1.5}, "bader_charge_e": -0.69, "bader_charges_e": {"C1": 0.27, "N5": -1.49, "C6": 0.29, "Si10": 1.28}, "work_function_eV": {"clean": 4.63, "with_it": 3.71}, "d_band_centre_of_the_bonded_atoms_when_clean_eV": -0.31, "largest_move_of_a_slab_atom_Å": 0.28, "wavenumbers_cm-1": "234i 74 107 137 204 210 232 270 277 307 373 440 485 524 607 770 867 1007 1071 1099 1143 1203 1384 1409 1419 1428 1439 1447 1519 2083 2917 2924 2991 2997 3002 3014", "structure_Å": "C1 0.00 0.00 2.48; H2 -0.40 -1.02 2.62; H3 0.28 0.42 3.46; H4 0.89 -0.05 1.84; N5 -1.03 0.87 1.85; C6 -2.23 0.96 2.70; H7 -2.71 -0.03 2.80; H8 -1.95 1.33 3.70; H9 -2.95 1.66 2.25; Si10 -0.28 2.55 1.19; H11 1.55 3.40 1.61; H12 -0.85 3.47 2.24; Si(s) -1.30 0.40 -0.02; W(s) 0.07 2.22 -1.16; Si(s) -0.75 4.65 -0.52; Si(s) 2.10 3.61 0.11"}}, "notes_on_the_results": {"doubts": ["SiHN(CH3)2* moves an atom of the slab by 0.81 Å, so it doesn't simply lie on the face as that was cut."]}, "run_times": ["a search for a fragment's poses with the learned potential PET-MAD (96 atoms): 475 s on 16 vCPUs (AMD EPYC).", "a search for a step's saddles with the learned potential PET-MAD (96 atoms): 930 s on 16 vCPUs (AMD EPYC).", "rev-vdW-DF2 search for a saddle and its ends in our DFT code, with the learned potential PET-MAD choosing the steps (96 atoms): 585 s on 16 vCPUs (AMD EPYC).", "rev-vdW-DF2 relaxation of a slab in our DFT code (84 atoms): 26 s on 16 vCPUs (AMD EPYC).", "rev-vdW-DF2 single point on a slab in our DFT code, with a search for lower electronic states, 3 runs (84 to 96 atoms): 16 to 565 s each on 16 vCPUs (AMD EPYC, Intel Xeon).", "r²SCAN+rVV10 single point on a slab in our DFT code, with a search for lower electronic states, 2 runs (84 to 96 atoms): 82 to 203 s each on 16 vCPUs (AMD EPYC, Intel Xeon).", "optB88-vdW single point on a slab in our DFT code, with a search for lower electronic states, 2 runs (84 to 96 atoms): 29 to 47 s each on 16 vCPUs (AMD EPYC).", "RPBE single point on a slab in our DFT code, with a search for lower electronic states, 2 runs (84 to 96 atoms): 19 to 51 s each on 16 vCPUs (AMD EPYC).", "searches for saddles and their ends with a learned potential, and not DFT (96 atoms): 20 s on one shared H100.", "rev-vdW-DF2 force constants of an adsorbate by finite differences in our DFT code, 2 runs (96 atoms): 769 to 1,385 s each on 16 vCPUs (Intel Xeon)."]}